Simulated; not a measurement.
{"formula": "ZrOS", "space_group": "P2_13", "property": "point defect", "of": {"defect": "S vacancy"}, "method": {"name": "r²SCAN supercell at one k-point, searched from several starting structures in PBEsol, corrected for its size, and set against HSE06's band edges", "program": "VASP 6.6.1, with our DFT code for the band edges and the permittivity, and pydefect 0.10.1 for the correction", "known_error": "Seven anion vacancies' levels were 0.6 eV from measured ones on average; formation energies were 0.5 eV off for Schottky and Frenkel pairs, nearly all in halides, and a like calculation of neutral oxygen vacancies was 0.8 eV off."}, "notes": ["Charges from +2 to 0 were calculated, in a supercell of 48 atoms whose images lie 9.9 Å apart. There, at one mean-value k-point, away from Γ, VASP relaxed five defect structures with PBEsol, and then, with r²SCAN, the best at each charge that the defect held. A relaxation stops, often at its first step in the second functional, once it is predicted to gain under 4 meV more in the first or 8 meV in the second, and that gain is counted. One that runs out of steps may have up to 50 meV left. The size correction (after Kumagai and Oba) uses a static permittivity of 16.9.", "The remaining notes are on the crystal's structure and ground state.", "The gap in r²SCAN is typically 20 to 30% too narrow, by our tests."], "caution": "Some of these results are doubtful; see the notes after them.", "structure": {"cell": {"a": 5.723}, "sites": [["Zr", "4a", 0.3213, 0.3213, 0.3213], ["O", "4a", 0.905, 0.905, 0.905], ["S", "4a", 0.5821, 0.5821, 0.5821]], "relaxed_in": "r²SCAN", "starting_structure": "a measured one from the Crystallography Open Database"}, "values": {"host_band_gap_eV": 3.54, "stable_charges": [2, 1, 0], "further_charges_may_be_stable": true, "transition_levels": [{"charges": "+2/+1", "above_valence_band_eV": 2.15, "below_conduction_band_eV": 1.39}, {"charges": "+1/0", "above_valence_band_eV": 2.56, "below_conduction_band_eV": 0.98}], "formation_energy_with_fermi_level_at_valence_band_top_eV": {"+2": -2.57, "+1": -0.42, "0": 2.14}, "formation_energy_with_fermi_level_in_mid_gap_eV": 0.97, "growth_for_these_energies": {"favours_the_defect": "most", "chemical_potentials_from_elements_at_0_K_eV": {"S": -1.79}, "in_equilibrium_with": ["solid ZrO₂ from the Materials Project", "solid Zr₂S₃ (structure by analogy)"]}, "opposite_growth": {"chemical_potentials_from_elements_at_0_K_eV": {"S": -0.11}, "in_equilibrium_with": ["solid ZrO₂ from the Materials Project", "solid ZrS₃ from the Materials Project"], "adds_to_formation_energy_eV": 1.68}, "unpaired_electrons": {"+2": 0, "+1": 1, "0": 0}, "capture_of_a_carrier": {"charge_before": 1, "captures": "hole", "zero_phonon_line_eV": 2.15, "relaxation_energy_eV": 0.65, "mean_phonon_energy_meV": 42, "huang_rhys_factor": 15.4, "classical_barrier_to_nonradiative_capture_eV": 0.85, "emission_peak_if_radiative_eV": 1.49, "emission_width_at_300_K_eV": 0.48}}, "ground_state": {"method": "r²SCAN", "program": "our DFT code", "energy_above_hull_meV_per_atom": 0, "magnetic_order": "none"}, "notes_on_the_results": {"notes": ["Aligned by the mean electrostatic potential, HSE06's valence-band top lies 0.42 eV below r²SCAN's, and its conduction-band bottom 0.27 eV above r²SCAN's, whose gap is 2.85 eV with the supercell's settings. Unless it is said below, a deep level stays put while those edges move, so its depth changes by that edge's shift.", "At a charge of +2, its 4 nearest Zr (at first 2.59 to 2.74 Å away) move about 0.2 Å outwards, and its 6 nearest O (at first 2.97 to 3.11 Å away) move about 0.15 Å inwards. At a charge of +1, with one unpaired electron and 41% of the atoms' spin on one Zr, its 4 nearest Zr (at first 2.59 to 2.74 Å away) move about 0.1 Å outwards, and its 6 nearest O (at first 2.97 to 3.11 Å away) move about 0.1 Å inwards. At a charge of 0, its 4 nearest Zr (at first 2.59 to 2.74 Å away) move by under 0.05 Å on average, and its 6 nearest O (at first 2.97 to 3.11 Å away) move about 0.05 Å inwards.", "At a charge of +1 the defect can capture a hole from the valence-band top, which frees 2.15 eV. The atoms then move, by 2.4 amu^½ Å in mass-weighted distance, and give 0.65 eV to phonons, so the emission peaks at 1.49 eV. Of that relaxation, 0.18 eV is the correction for the cell's size, mostly for the ions' polarisation beyond it. The motion and its forces are only those within the cell. By the forces that set off that motion, the phonons' mean energy is 42 meV, and so the Huang–Rhys factor is 15. That makes the band 0.39 eV wide at half its height in the cold, and 0.48 eV at 300 K. The two states' parabolas cross 0.85 eV up, which is the classical barrier to capture without light. Any error in HSE06's gap passes into these energies. Stiff modes rule the phonons' mean energy, so the Huang–Rhys factor is a lower bound. In our tests in GaN, this method's emission peaks were 0.15 to 0.9 eV too low.", "No run was made at a negative charge, since the search stops where PBEsol shows no level of the defect's own for more electrons, so such a state isn't ruled out.", "O₂ is taken as no richer than at 1000 K and 1 bar, and all else is at 0 K. With the Fermi level less than 1.28 eV above the valence-band top its energy is below zero, so it would form until it had pushed the Fermi level back.", "HSE06 often makes so wide a gap too narrow, by a few tenths of an eV or, in the widest, by over 2 eV, so levels may lie further from one edge or both than is given, and one just inside the true gap may be missed. The edges' error also passes into the formation energies of charged states, and of those with a shallow or localised carrier.", "The remaining notes are on the crystal's structure and ground state.", "An estimate puts this formula's other structure higher. It rests on a stored DFT result in our DFT code's r²SCAN+rVV10, shifted by a fit to the scale of our DFT code's r²SCAN. Only the shift depends on a structure that a learned potential relaxed."]}, "run_times": {"this_property": ["Our DFT code, r²SCAN single point (12 atoms, 54 k-points): 7 s on 4 vCPUs (AMD EPYC).", "Our DFT code, HSE06 single point with band energies (12 atoms, 54 k-points, bands at 3 k-points): 35 s on 16 vCPUs (AMD EPYC).", "Our DFT code, r²SCAN single point with band energies (12 atoms, 5×5×5 k-mesh, bands at 4 k-points): 8 s on 4 vCPUs (AMD EPYC).", "Our DFT code, r²SCAN DFPT Γ-point phonons, permittivity and Born charges with their ground state (12 atoms, 54 k-points, further k-points of its own for the field's response): 15 s on 16 vCPUs (AMD EPYC).", "pydefect, finite-size charge corrections, 7 runs: 2 to 3 s each on 4 vCPUs (Intel Xeon), summing to 15 s.", "Its runs, timed or not, include those on the perfect crystal, and any on an element, but not those behind its hull of competing phases."]}}